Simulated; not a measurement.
{"formula": "FrTlMnCl4", "space_group": "P2_1/m", "property": "band gap", "method": {"name": "HSE06, without phonons or spin–orbit coupling, but for the values that name the coupling", "program": "dft", "known_error": "In our tests on 44 magnetic insulators of 3d metals, HSE06 missed the measured gap, mostly an edge of absorption, by 0.7 eV on average, and was usually too wide."}, "notes": ["HSE06's band edges were sought on its k-mesh, at points where the ground state's bands lie at or near their edges, and where its own levels pointed to a narrower gap. So a place that symmetry doesn't fix is usually taken from those bands, and is only rough.", "Excitations within a partly filled d shell can absorb light far below this gap.", "That is with the moments along c, and is only an estimate, since a magnet's band edges may be other states in the two methods.", "Coordinates of k are in the reciprocal axes of the conventional cell.", "The remaining notes are on the crystal's structure and ground state.", "Nearly all the compounds of Fr from which the hull is built are copies of like elements' compounds, so a missing competing phase is likelier than usual.", "r²SCAN+U+rVV10 can choose the wrong magnetic order, or give one to a crystal that really has none."], "caution": "The crystal's structure or ground state is in some doubt; see the notes after the results.", "structure": {"cell": {"a": 6.395, "b": 7.236, "c": 10.335, "beta": 114.18}, "sites": [["Fr", "2e", 0.1553, 0.25, 0.4061], ["Tl", "2e", 0.3239, 0.25, 0.9834], ["Mn", "2e", 0.6742, 0.25, 0.7912], ["Cl", "2e", 0.8815, 0.25, 0.0412], ["Cl", "2e", 0.8893, 0.25, 0.6555], ["Cl", "4f", 0.5612, 0.4861, 0.2637]], "relaxed_in": "r²SCAN+U+rVV10 (U = 1.7 eV on Mn)", "starting_structure": "a guess, made by putting other elements into another crystal's structure, with its cell estimated from like compounds, by learned potentials and a fit to DFT's volumes"}, "values": {"band_gap_eV": 4.69, "gap_type": "indirect", "valence_top_at": "Γ", "conduction_bottom_at": "near k = (0.5, 0.31, −0.02)", "least_direct_gap_eV": 4.75, "least_direct_gap_at": "near k = (0.5, 0.28, −0.03)", "band_gap_with_spin_orbit_eV": 4.36, "sizes_of_the_largest_moments_within_atomic_spheres_μB": {"Mn": 4.29}}, "ground_state": {"method": "r²SCAN+U+rVV10", "program": "dft", "energy_above_hull_meV_per_atom": 53, "band_gap_eV": 3.95, "band_gap_with_spin_orbit_eV": 3.61, "magnetic_order": "antiferromagnetic"}, "notes_on_the_results": {"notes": ["The gap with spin–orbit coupling is HSE06's, less the 0.33 eV that the coupling takes from the gap in r²SCAN+U+rVV10 on this structure.", "The remaining notes are on the crystal's structure and ground state.", "The crystal's relaxation moved far from the starting structure."]}, "run_times": {"this_property": ["HSE06 single point with band energies (14 atoms, 12 k-points, bands at 8 k-points, spin-polarised): 48 s on 32 vCPUs (Intel Xeon)."]}}